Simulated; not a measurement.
{"formula": "ZnCoTeO6", "space_group": "P-31c", "property": "magnetic ordering temperature, exchange couplings and magnons", "method": {"name": "r²SCAN+U (U = 2.3 eV on Co) fit to collinear orders' energies, with a classical Monte Carlo", "program": "The DFT code and UppASD 6.0.2", "known_error": "On oxides and fluorides with a U it was mostly too low, and came within a quarter of the measured ordering temperature for 7 of 9 in our first test but only 1 of 11 in a second, where it gave 0.1 to 2 times the measured one, and it was far too high for a ferromagnetic iodide."}, "notes": ["These values belong to the calculated collinear order, which may well not be the real one, and another order would have others.", "The couplings are from the energies of collinear orders, with the relaxed crystal held. 11 runs were made, in cells of up to 36 atoms. The k-meshes have 24 to 75 points.", "The model leaves out anisotropy, which can hold a collinear order against a small gain.", "The Curie–Weiss temperature is much rougher than an ordering temperature, and can have the wrong sign where couplings compete.", "A coupling's neighbours are the number of such pairs that an atom of its first site has, on average.", "With the same couplings, quantum spins S would have mean-field and Curie–Weiss temperatures (S + 1)/S times as large as these classical ones.", "With a U the couplings and magnons may still be too strong. Classical spins order too low, which can hide that in the temperature.", "The values leave out spin–orbit coupling.", "The remaining notes are on the crystal's structure and ground state.", "In our tests on oxides, the gap in r²SCAN with a U missed measured ones by 0.5 eV on average, and was about as often too wide as too narrow.", "r²SCAN+U can choose the wrong magnetic order, or give one to a crystal that really has none."], "caution": "Some of these results are doubtful; see the notes after them.", "values": {"neel_temperature_K": null, "mean_field_temperature_K": null, "curie_weiss_temperature_K": -25, "model_keeps_the_order": false, "magnon_bandwidth_meV": null, "mean_spins_with_what_they_induce_μB": {"Co": 1.0}, "chief_couplings": [{"pair": "Co–Co", "distance_Å": 4.94, "neighbours": 6, "spins": "67% opposed", "J_meV": -0.99}, {"pair": "Co–Co", "distance_Å": 5.3, "neighbours": 6, "spins": "33% opposed", "J_meV": -0.01}, {"pair": "Co–Co", "distance_Å": 7.25, "neighbours": 6, "spins": "opposed", "J_meV": -0.06}, {"pair": "Co–Co", "distance_Å": 8.94, "neighbours": 2, "spins": "parallel", "J_meV": 0.0}]}, "structure": {"cell": {"a": 4.941, "c": 8.939}, "sites": [["Zn", "2b", 0, 0, 0], ["Co", "2c", "1/3", "2/3", 0.25], ["Te", "2d", "2/3", "1/3", 0.25], ["O", "12i", 0.0088, 0.3588, 0.135]], "relaxed_in": "r²SCAN+U (U = 2.3 eV on Co)", "starting_structure": "a calculated one from the Alexandria database"}, "ground_state": {"method": "r²SCAN+U", "program": "dft", "energy_above_hull_meV_per_atom": 60, "magnetic_order": "antiferromagnetic"}, "notes_on_the_results": {"notes": ["They are fitted to E = −Σ J e·e over pairs of unit vectors, so a positive J favours parallel spins. There are 4 couplings, out to 8.9 Å, which take in those of longer bonds. The fit has no separate term for 3 bonds within that reach. The fit misses the energies by 0.00 meV per spin, where those energies span 4.4 meV per spin.", "All of one atom's couplings add up to: Co +2.33 meV. In such a sum each counts as positive where it favours this order. In the model, parallel spins lie 4.4 meV per spin above this order, with the structure held.", "Cooled in UppASD, the model ends in a spiral or canted state, 0.32 meV per spin below this order. That gain is 21.7% of the cooled state's energy. In that state the Co–Co pairs at 4.94 Å that are parallel in this order have a mean cosine of −0.50, and the Co–Co pairs at 4.94 Å that are opposed in this order have a mean cosine of −0.50.", "In a classical Monte Carlo (UppASD) the cooled state orders at 3.0 K, against 12 K in mean field. Since that state isn't the collinear order that was calculated, neither of its temperatures is given as a value. In one direction the order has next to no stiffness, so the Monte Carlo's figure depends much on the shape of the sample that was simulated, and isn't given as a value."]}, "run_times": {"this_property": ["r²SCAN+U single point, 9 runs (36 atoms, spin-polarised): from 13 s to 24 s (both of those: 24 k-points) on 16 vCPUs (AMD EPYC), summing to 2.6 min.", "r²SCAN+U single point, 2 runs (18 atoms, 75 k-points, spin-polarised): 13 to 18 s each on 4 vCPUs (AMD EPYC).", "UppASD, classical Heisenberg Monte Carlo temperature scan with the model's ground state (4 spins and 40 couplings per cell, supercells of some thousands of spins): 38 s on 16 vCPUs (AMD EPYC).", "Together these used 54 vCPU-minutes."]}}